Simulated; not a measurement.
{"formula": "K2CrCl5·H2O", "space_group": "Pnma", "property": "a calculation that gave no result", "of": {"calculation": "Bader's analysis"}, "method": {"name": "Bader's analysis, for the crystal as relaxed in r²SCAN+U (U = 1 eV on Cr)", "program": "dft"}, "notes": ["The remaining notes are on the crystal's structure and ground state.", "In our tests on five chlorides and bromides, the gap in r²SCAN with a U was up to 1.5 eV too narrow.", "r²SCAN+U can choose the wrong magnetic order, or give one to a crystal that really has none."], "structure": {"cell": {"a": 13.546, "b": 9.243, "c": 7.419}, "sites": [["K", "8d", 0.1522, 0.0016, 0.1254], ["Cr", "4c", 0.3948, 0.25, 0.1938], ["O", "4c", 0.0199, 0.25, 0.4519], ["H", "8d", 0.0371, 0.1647, 0.5235], ["Cl", "4c", 0.2521, 0.25, 0.3713], ["Cl", "4c", 0.2993, 0.25, 0.9267], ["Cl", "4c", 0.492, 0.25, 0.4599], ["Cl", "8d", 0.1001, 0.0047, 0.6937]], "relaxed_in": "r²SCAN+U (U = 1 eV on Cr)", "starting_structure": "a calculated one from the Materials Project"}, "ground_state": {"method": "r²SCAN+U", "program": "dft", "energy_above_hull_meV_per_atom": 0, "magnetic_order": "antiferromagnetic"}, "notes_on_the_results": {"notes": ["The DFT code has no result, since this run didn't finish."]}, "run_times": {"this_calculation": ["r²SCAN+U single point with Bader charges, stopped by an error, 3 runs (44 atoms, 48 k-points, spin-polarised): 6.6 to 14 min each on 16 vCPUs (AMD EPYC), summing to 28 min."]}}